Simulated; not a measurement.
{"formula": "ZrCo4Sn", "space_group": "F-43m", "property": "orbital make-up of the electronic states", "method": {"name": "r²SCAN, with Löwdin's projections of the states", "program": "our DFT code", "known_error": "In our tests on 61 crystals, our DFT code and VASP agreed within 0.05 eV on a centre and 1 point on a share nine times in ten, but another choice of orbitals often changes a share by 10 to 60% of itself, and typically moves a centre by 0.1 eV, or by 0.3 for an early metal's d and 0.7 for a metal's p."}, "notes": ["Our DFT code projects the states on free atoms' orbitals, made orthogonal by Löwdin's method, and our own script averages over energy, so counts and shares are approximate.", "A shell's centre is the mean energy of the middle 80% of its filled states, over all its element's atoms, and its marks are the means around their 10% and 90% points. Its count includes its share of the bonds, so a formally empty shell has one too.", "Energies are from the Fermi level, and states are counted down to −12 eV, or −17 for Zr 4d, Sn 5s and Sn 5p. A shell may have gaps between its marks, so its centre is a mean and needn't be a level. Weight in a distant band can pull a mark far out, and the centre too.", "Densities of states are of both spins, and are converged to about 5%, except beside narrow peaks and in dips. Those at the Fermi level are averaged over about 0.1 eV, so beside a steep edge they take in its tail.", "The rest of the states lies in shells that aren't named, such as most elements' outer s, or in no orbital, as between the atoms. Most metals' empty p shells aren't projected on, so their neighbours' counts and shares take in part of that weight.", "These states are calculated without spin–orbit coupling, which would split Sn 5p.", "The remaining notes are on the crystal's structure and ground state.", "r²SCAN puts the magnetic metals Cr, Fe and Co too low in energy beside many of their compounds, so one that has been made can seem unstable, most of all where that element is among its competing phases.", "r²SCAN can give a metal moments that are too large, or that the real one lacks, and can choose the wrong order."], "structure": {"cell": {"a": 6.939}, "sites": [["Zr", "4a", 0, 0, 0], ["Co", "16e", 0.6265, 0.6265, 0.6265], ["Sn", "4c", 0.25, 0.25, 0.25]], "relaxed_in": "r²SCAN", "starting_structure": "a calculated one from the Alexandria database"}, "values": {"filled_shells": {"Zr 4d": {"electrons_per_atom": 3.3, "centre_eV": -2.94, "lower_mark_eV": -6.0, "upper_mark_eV": -0.8}, "Co 3d": {"electrons_per_atom": 7.8, "centre_eV": -2.66, "lower_mark_eV": -4.5, "upper_mark_eV": -0.8}, "Sn 5s": {"electrons_per_atom": 1.3, "centre_eV": -8.87, "lower_mark_eV": -10.0, "upper_mark_eV": -4.3}, "Sn 5p": {"electrons_per_atom": 3.2, "centre_eV": -4.12, "lower_mark_eV": -6.5, "upper_mark_eV": -0.9}}, "states_at_the_fermi_level_per_eV_per_atom": 1.08, "mean_states_per_eV_per_atom_in_ranges_from_the_fermi_level": {"−1.5 to 0 eV": 0.86, "−0.3 to 0 eV": 0.9, "0 to 0.3 eV": 0.65, "0 to 1.5 eV": 0.9}, "shares_at_the_fermi_level_percent": {"Co 3d": 92, "Zr 4d": 3, "Sn 5p": 1, "the rest": 4}, "states_at_the_fermi_level_per_eV_per_atom_of_its_element": {"Zr 4d": 0.2, "Co 3d": 1.49, "Sn 5s": 0.028, "Sn 5p": 0.066}}, "ground_state": {"method": "r²SCAN", "program": "our DFT code", "energy_above_hull_meV_per_atom": 103, "magnetic_order": "ferromagnetic"}, "notes_on_the_results": {"notes": ["Within 1.5 eV of the Fermi level the density of states, per eV and atom and averaged over about 0.1 eV, is highest (1.70) at +0.90 eV. It stays above half of that from +0.63 to +1.18 eV. Within 1.5 eV of the Fermi level it is lowest (0.34) at +0.25 eV."]}, "run_times": {"this_property": ["Our DFT code, r²SCAN single point with density of states (6 atoms, 9×9×9 k-mesh, 16×16×16 k-mesh for the density of states, spin-polarised): 69 s on 4 vCPUs (AMD EPYC)."]}}